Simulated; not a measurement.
{"formula": "C8H8N2OS", "space_group": "P-1", "property": "relaxed structure and formation energy", "method": {"name": "r²SCAN+rVV10", "program": "dft", "known_error": "On molecular and organic crystals with hydrogen in our tests, none with a Hubbard U, it put 14 formation energies 0.1 eV per atom below their measured enthalpies, and made volumes 5% too small, on average. Its competing phases and elements may have used any of our builds. Put on one zero, their energies agreed within 0.13 meV per atom in nine of ten, but about one magnetic run in fifty ended in another state."}, "notes": ["The hull is built from a list of measured and predicted phases of these elements, in the same method. Most of those were relaxed by a learned potential and then loosely by DFT, which in a few left the potential's cell as it was.", "The formation energy leaves out zero-point energy, which matters with so much hydrogen, and in our tests those of compounds rich in N–H bonds lay 0.06 to 0.19 eV per atom below their measured enthalpies.", "The cohesive energy is relative to free atoms, and not to free molecules.", "An organic compound can lie far above the hull and still keep, since its bonds change only over high barriers.", "The groups are judged by their atoms' distances, and leave out bonds to metals.", "A label such as C1 counts that element's sites, in the structure's order.", "The formation energy is relative to graphite, H₂ molecules, O₂ molecules, N₂ molecules and orthorhombic S₈.", "Our list of phases has no other structure of this formula, so none was compared.", "In a crystal of molecules, the gap in r²SCAN+rVV10 was typically 35 to 45% narrower than by G₀W₀ in our tests."], "values": {"formation_energy_eV_per_atom": -0.14, "energy_above_hull_meV_per_atom": 188, "cohesive_energy_eV_per_atom": 4.93, "band_gap_eV": 3.0, "gap_is_direct": false, "least_direct_gap_eV": 3.03, "density_g_per_cm3": 1.6, "volume_Å3_per_atom": 9.34, "magnetic_order": "none", "covalent_groups_of_non_metals_per_formula_unit": {"C8H8N2OS": 1}, "dimensions_of_bonding": 0, "is_polar": false, "nearest_neighbours_Å": {"H–N": 1.02, "C–H": 1.08, "C–N": 1.36, "C–O": 1.37, "C–C": 1.38, "C–S": 1.68}, "neighbours": {"C1, C3 and C6": "1 H at 1.08 Å and 2 C at 1.38 to 1.40 Å (C–C–C 116 to 121°)", "C2": "3 H at 1.09 Å and 1 O at 1.43 Å", "C4": "1 O at 1.37 Å and 2 C at 1.39 and 1.40 Å", "C5 and C7": "2 C at 1.38 to 1.40 Å and 1 N at 1.38 to 1.39 Å", "C8": "2 N at 1.36 Å (107° apart) and 1 S at 1.68 Å", "H1, H2, H3, H4, H5 and H7": "1 C at 1.08 to 1.09 Å", "H6": "1 N at 1.02 Å, facing 1 O at 1.97 Å (N–H···O 164°)", "H8": "1 N at 1.03 Å, facing 1 S at 2.24 Å (N–H···S 171°)", "O": "2 C at 1.37 and 1.43 Å (117° apart)", "N1 and N2": "1 H at 1.02 to 1.03 Å and 2 C at 1.36 to 1.39 Å (C–N–C 110°)", "S": "1 C at 1.68 Å"}, "lowest_mixture_of_other_formulas": [{"formula": "(NH4)2S", "space_group": "Fm-3m", "share_of_atoms": 0.412, "formation_energy_eV_per_atom": -0.377, "structure_is_from": "OQMD"}, {"formula": "C", "share_of_atoms": 0.4}, {"formula": "(NH4)2SO4", "space_group": "Pna2_1", "share_of_atoms": 0.188, "formation_energy_eV_per_atom": -0.92, "structure_is_from": "the Materials Project"}], "energy_above_that_mixture_meV_per_atom": 188}, "measured": ["Measured at 296 K: a = 7.492 Å, b = 7.653 Å, c = 8.840 Å, α = 90.32°, β = 114.15° and γ = 118.52° (Acta Crystallographica E, 2007; COD 2214031). The relaxed volume is 5.0% smaller. In the measured cell, the relaxed fractional coordinates put every atom but H within 0.06 Å of its measured place, and every H within 0.21 Å. A measured place of H is often rough, above all where it was found with X-rays, which hardly see H and put it too near the atom that it is bonded to.", "Measured: volume 9.84 Å³/atom (296 K, diffraction)."], "structure": {"cell": {"a": 7.246, "b": 7.636, "c": 8.754, "alpha": 90.73, "beta": 113.96, "gamma": 118.96}, "sites": [["C", "2i", 0.0953, 0.0773, 0.2561], ["C", "2i", 0.1139, 0.7373, 0.1705], ["C", "2i", 0.1122, 0.2621, 0.2995], ["C", "2i", 0.1888, 0.9931, 0.3845], ["C", "2i", 0.2236, 0.3588, 0.4734], ["C", "2i", 0.2959, 0.0862, 0.5602], ["C", "2i", 0.3093, 0.2692, 0.6009], ["C", "2i", 0.3697, 0.5605, 0.7341], ["H", "2i", 0.0012, -0.0044, 0.1211], ["H", "2i", 0.0766, 0.3296, 0.9161], ["H", "2i", 0.0303, 0.3212, 0.1996], ["H", "2i", 0.1548, 0.6177, 0.1712], ["H", "2i", 0.2226, 0.8628, 0.1278], ["H", "2i", 0.2348, 0.6437, 0.5053], ["H", "2i", 0.3586, 0.0145, 0.658], ["H", "2i", 0.4568, 0.3657, 0.8766], ["O", "2i", 0.1741, 0.8109, 0.3451], ["N", "2i", 0.2661, 0.538, 0.5606], ["N", "2i", 0.3973, 0.3973, 0.7582], ["S", "2i", 0.4464, 0.7524, 0.8885]], "relaxed_in": "r²SCAN+rVV10", "before_relaxation": {"source": "a measured one from the Crystallography Open Database", "space_group": "P-1", "cell": {"a": 7.492, "b": 7.653, "c": 8.84, "alpha": 90.32, "beta": 114.15, "gamma": 118.52}, "sites": [["C", "2i", 0.1006, 0.0849, 0.2616], ["C", "2i", 0.1164, 0.743, 0.1758], ["C", "2i", 0.1166, 0.2675, 0.3053], ["C", "2i", 0.1897, 0.9987, 0.3873], ["C", "2i", 0.2245, 0.3611, 0.4768], ["C", "2i", 0.2925, 0.0877, 0.5602], ["C", "2i", 0.3064, 0.2699, 0.6012], ["C", "2i", 0.3686, 0.5602, 0.735], ["H", "2i", 0.018, 0.016, 0.137], ["H", "2i", 0.0446, 0.3117, 0.8961], ["H", "2i", 0.051, 0.331, 0.219], ["H", "2i", 0.1494, 0.6371, 0.1699], ["H", "2i", 0.2041, 0.854, 0.1374], ["H", "2i", 0.242, 0.631, 0.519], ["H", "2i", 0.348, 0.02, 0.643], ["H", "2i", 0.443, 0.375, 0.858], ["O", "2i", 0.1761, 0.8167, 0.3482], ["N", "2i", 0.2669, 0.5393, 0.5643], ["N", "2i", 0.3937, 0.3967, 0.7576], ["S", "2i", 0.4457, 0.7505, 0.8877]]}}, "notes_on_the_results": {"notes": ["DFT reaches this structure both by itself and after a learned potential has taken the relaxation's first steps. No distortion of lower symmetry was looked for, except any that an order of spins or orbitals brings, so the crystal may be unstable against one.", "The strongest bonds, judged by their lengths, form separate C₈H₈ON₂S groups, and the shortest contact between those is H–O at 1.97 Å. Between atoms other than H it is O–N at 2.96 Å.", "No moments survive from a start with parallel spins.", "The band gap is indirect, from a point near k = (−0.29, 0.33, 0.46) to a point near k = (−0.25, 0.4, 0.06). The least direct gap lies at a point near k = (−0.28, 0.35, 0.4). Here k is in the reciprocal axes of the conventional cell."]}, "run_times": {"relaxation_and_ground_state": ["The learned potential PET-MAD, first guess at the structure, which DFT may not use (40 atoms): 35 s on 4 vCPUs (AMD EPYC).", "r²SCAN+rVV10 single point, 2 runs (40 atoms, 3×3×3 k-mesh, spin-polarised): 7 to 11 s each on 16 vCPUs (AMD EPYC).", "r²SCAN+rVV10 relaxation, 5 runs (40 atoms): from 10 s (36 k-points, 2 steps) to 21 s (3×3×3 k-mesh, 9 steps) on 16 vCPUs (AMD EPYC), summing to 84 s.", "r²SCAN+rVV10 single point with band energies, 4 runs (40 atoms, 36 k-points): from 6 s (bands at 15 k-points) to 13 s (bands at 132 k-points) on 16 vCPUs (AMD EPYC), summing to 40 s.", "Together these used 40 vCPU-minutes."]}}